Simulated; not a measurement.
{"step": "Ru(Me-amd)2(CO)* → Ru(Me-amd)(CO)* + Me-amd*", "abbreviations": {"Me-amd": "N,N'-dimethylacetamidinate, C4H9N2"}, "face": "Ru(10-11)", "about": "Part of a network of reactions for the thermal atomic layer deposition of Ru on itself. The slab was cut from the crystal at rev-vdW-DF2's lattice (a = 2.711, c = 4.276 Å), and is 6.5 Å thick, with its lowest 50% of atoms held. In rev-vdW-DF2 its surface energy is 10% above that of the lowest face that was tried, (0001). In rev-vdW-DF2's tests of this slab with Cl, CO and an adatom, a finer k-mesh than the energies' moved an energy of adsorption by up to 0.02 eV (1.0%), a wider cell (where the site was the same) by 0.008 eV (0.4%), and more held layers by 0.09 eV (4.8%), where the percentages are of those energies' mean size.", "method": "Plane-wave PAW DFT in our DFT code. rev-vdW-DF2 made the structures and vibrations, from starts that learned potentials proposed, and r²SCAN+rVV10, optB88-vdW and RPBE are single points on those structures. optB88-vdW is close kin to rev-vdW-DF2, so their agreement shows little, and RPBE has no dispersion, so it binds large fragments too weakly. A star marks what is adsorbed. Each fragment is alone in its cell on a clean face, where a film that grows is crowded and rough. Energies are electronic, with no zero-point energy unless they say so. The slab is Ru96, with its lowest 48 atoms held, in a cell of 1.59 nm² by 25 Å, with a dipole correction. Its k-mesh is 2×2 shifted for structures and 2×2 shifted for energies, which are extrapolated from a Gaussian smearing of 0.2 eV. Each energy had a search for lower electronic states. rev-vdW-DF2's also tested for a magnet, and the other methods have spin only where it found one. Wavenumbers are with the slab held still, so by the reduced mass the stretch of a bond to one of its atoms is too low, by up to about half where that atom is much the lighter. Reactants and products are each at their lowest found, and apart, from runs that aren't among those timed here. Atoms count as bonded within 1.22 times the sum of their covalent radii plus 0.1 Å, and hollows of different stacking aren't told apart.", "search": "The learned potential PET-MAD began 32 scans, and refined the lowest, which it also tried at 24 other places. Another learned potential climbed from 32 copies of the lowest tops. DFT tried 3 of the lowest paths, and a lower one may exist. Moves between sites and conformers are taken to be faster than the step. One calculator jumped between all these structures, which is the likely cause of any warning on its trajectory's energy.", "known_errors": ["Against 15 barriers of small molecules on Ru, Rh, Ir and NiAl, derived from measurements (three are those of functionals that match molecular beams, one of them RPBE), the mean absolute error was 0.41 eV (46% of the mean size) in rev-vdW-DF2, 0.50 (55%) in r²SCAN+rVV10, 0.35 (39%) in optB88-vdW and 0.16 (18%) in RPBE. On average rev-vdW-DF2 put the 7 from the gas 0.56 eV (77%) too low, the 5 splittings on the surface 0.29 eV (31%) too low and the 3 recombinations 0.28 eV (22%) too high. In rev-vdW-DF2, 29 differences between them of over 0.2 eV (0.87 on average) were 58% off, and 86% had the right sign. So rev-vdW-DF2 missed our pass mark (0.2 eV and 25%, with differences under 50% off and 85% right in sign). RPBE met it. Trends between faces are barely tested. No measured case had a halogen, a precursor or a large ligand, or was on Mo or a silicide.", "In all 26 whole reactions that were checked against tabulated enthalpies (of metal halides, carbonyls and RuO₄), all four methods put the way from the gaseous precursor to the film too far uphill, by a mean 1.6 to 1.9 eV a molecule (47% to 57% of the mean size). Their spread doesn't show this error, and how it's shared among the steps is unknown.", "A random 162 steps were searched again on PET-MAD alone, about three times as hard and from another seed. In rev-vdW-DF2 its top was over 0.1 eV lower (about 14% of a typical barrier) in 24, and that much higher in 11. Only 10 of the lower ones were converged saddles that lead to the products, and those were at most 0.5 eV lower.", "As a test of the program alone, VASP made r²SCAN+rVV10 single points on the same structures for 1099 steps of smaller fragments without spin. Its barriers differed from our DFT code's by a mean 0.004 eV (0.6% of their mean size), and by at most 0.03."], "outcome": "The top is a saddle that was converged on DFT's forces, with a negative curvature along its mode. DFT relaxations from its two sides gave the structures before and after it. Those could stop at 0.05 eV/Å, so either may be a shelf and no true minimum.", "top_above_the_reactants_eV": {"rev-vdW-DF2": 0.61, "r²SCAN+rVV10": 0.63, "optB88-vdW": 0.55, "RPBE": 0.41, "range": "0.22 eV, 40% of their mean size (0.08 eV without RPBE)"}, "reaction_energy_eV": {"rev-vdW-DF2": -0.58, "r²SCAN+rVV10": -0.67, "optB88-vdW": -0.41, "RPBE": -0.35, "range": "0.32 eV, 64% of their mean size (0.26 eV without RPBE)", "signs": "agree"}, "rates": {"about": "By transition-state theory, at kT/h over the highest in free energy of the top and the two sides, with no tunnelling, diffusion or count of equivalent paths. Where two fragments meet, a constant is per site, and is to be multiplied by both coverages. The adsorbate's atoms vibrate harmonically on a rigid slab, with imaginary modes and those under 50 cm⁻¹ raised to that, which understates the entropy of what is loosely bound.", "°C": [200, 300, 400], "forward": {"rev-vdW-DF2_zero_point_change_to_the_top_eV": -0.03, "rev-vdW-DF2_prefactor_over_the_top_at_300_°C_per_s": "5.9e+13", "log10_rate_constant_per_s": {"rev-vdW-DF2": [7.5, 8.6, 9.5], "r²SCAN+rVV10": [7.2, 8.4, 9.3], "optB88-vdW": [8.1, 9.2, 9.9], "RPBE": [9.7, 10.4, 11.0], "range": [2.5, 2.0, 1.7], "range_without_RPBE": [0.9, 0.8, 0.6]}}, "backward": {"rev-vdW-DF2_zero_point_change_to_the_top_eV": 0.02, "rev-vdW-DF2_prefactor_over_the_top_at_300_°C_per_s": "1.4e+14", "log10_rate_constant_per_s": {"rev-vdW-DF2": [1.1, 3.4, 5.1], "r²SCAN+rVV10": [-0.1, 2.5, 4.2], "optB88-vdW": [3.6, 5.5, 6.8], "RPBE": [5.8, 7.3, 8.4], "range": [5.9, 4.8, 4.2], "range_without_RPBE": [3.7, 3.0, 2.6]}}}, "in_rev-vdW-DF2": {"apart": {"Ru(Me-amd)2(CO)*": "Ru to 4 Ru; N to 1 Ru (×4); C to 1 Ru (×2)", "Ru(Me-amd)(CO)*": "Ru to 4 Ru; N to 1 Ru; C to 1 Ru; N to 2 Ru; C to 3 Ru; O to 1 Ru", "Me-amd*": "N to 2 Ru (×2); C to 2 Ru"}, "along_the_path": {"before": {"eV_against_the_top_on_the_structures_mesh": -0.12, "parting_Ru1–N27_Å": 2.16, "bonded": "Ru to 4 Ru; N to 2 Ru; C to 1 Ru; N to 1 Ru (×3)"}, "top": {"eV_against_the_top_on_the_structures_mesh": 0.0, "parting_Ru1–N27_Å": 2.52, "bonded": "Ru to 4 Ru; N to 2 Ru; C to 1 Ru; N to 1 Ru (×3)"}, "after": {"eV_against_the_top_on_the_structures_mesh": -0.45, "parting_Ru1–N27_Å": 3.71, "bonded": "Ru to 4 Ru; N to 2 Ru (×2); C to 1 Ru; N to 1 Ru (×2)"}}, "at_the_top": {"bonds_to_the_slab_Å": {"Ru1–Ru(s)": [2.53, 2.6, 2.66, 2.7], "N6–Ru(s)": [2.06, 2.17], "C7–Ru(s)": [2.14], "N12–Ru(s)": [2.18], "N21–Ru(s)": [2.11], "N27–Ru(s)": [2.08]}, "own_bonds_Å": {"C2–N6": 1.47, "N6–C7": 1.44, "C7–C8": 1.51, "Ru1–N12": 2.2, "C7–N12": 1.41, "N12–C13": 1.48, "C17–N21": 1.47, "N21–C22": 1.32, "C22–C23": 1.51, "C22–N27": 1.37, "N27–C28": 1.47, "Ru1–C32": 1.87, "C32–O33": 1.17}, "bader_charge_e": -0.86, "bader_charges_e": {"Ru1": 0.45, "C2": 0.31, "N6": -0.99, "C7": 0.57, "C8": 0.02, "N12": -0.98, "C13": 0.3, "C17": 0.3, "N21": -1.09, "C22": 0.99, "C23": 0.01, "N27": -1.05, "C28": 0.31, "C32": 0.8, "O33": -1.14}, "work_function_eV": {"clean": 5.2, "with_it": 3.94}, "d_band_centre_of_the_bonded_atoms_when_clean_eV": -1.37, "largest_move_of_a_slab_atom_Å": 0.21, "wavenumbers_cm-1": "99i 54 62 68 76 95 106 115 121 129 138 154 165 182 186 208 220 232 236 248 254 262 274 295 307 332 334 366 380 386 422 430 442 476 517 519 524 537 621 622 738 803 892 952 995 1002 1008 1010 1051 1066 1070 1076 1078 1085 1091 1106 1119 1125 1197 1250 1311 1347 1348 1371 1374 1382 1383 1397 1400 1405 1408 1415 1419 1424 1429 1436 1437 1448 1454 1476 1874 2851 2888 2900 2905 2909 2919 2951 2961 2968 2976 2979 2980 2982 3000 3003 3005 3035 3088", "structure_Å": "Ru1 0.00 0.00 1.65; C2 -0.62 -3.48 2.69; H3 -1.62 -3.70 2.28; H4 -0.25 -4.39 3.18; H5 -0.69 -2.67 3.44; N6 0.28 -3.08 1.60; C7 1.58 -2.67 2.02; C8 2.29 -3.55 3.03; H9 3.38 -3.41 2.99; H10 2.10 -4.60 2.80; H11 1.95 -3.34 4.06; N12 1.75 -1.27 2.05; C13 2.79 -0.72 2.93; H14 2.41 -0.68 3.97; H15 3.72 -1.31 2.90; H16 3.02 0.31 2.61; C17 -2.79 3.72 2.60; H18 -2.07 3.77 3.43; H19 -3.81 3.94 2.98; H20 -2.54 4.51 1.88; N21 -2.75 2.42 1.91; C22 -2.72 1.35 2.69; C23 -2.89 1.49 4.18; H24 -2.01 1.99 4.61; H25 -3.77 2.11 4.41; H26 -3.01 0.53 4.68; N27 -2.47 0.12 2.14; C28 -2.95 -1.04 2.91; H29 -2.87 -1.93 2.27; H30 -4.01 -0.92 3.19; H31 -2.36 -1.23 3.81; C32 0.39 1.35 2.89; O33 0.61 2.19 3.67; Ru(s) 1.59 0.35 -0.29; Ru(s) -0.19 -1.92 -0.17; Ru(s) -0.36 2.03 0.06; Ru(s) -2.20 -0.17 0.10; Ru(s) 0.70 -4.34 0.02; Ru(s) 2.48 -2.09 0.17; Ru(s) -3.02 2.36 -0.18"}}, "notes": ["Whatever has over nine atoms other than H is in a wider cell than the rest. Each energy is taken against its own cell's clean slab."], "run_times": ["a search for a fragment's poses with the learned potential PET-MAD (129 atoms): 1,274 s on 16 vCPUs (AMD EPYC).", "a search for a step's saddles with the learned potential PET-MAD (129 atoms): 1,664 s on 16 vCPUs (AMD EPYC).", "rev-vdW-DF2 search for a saddle and its ends in our DFT code, with the learned potential PET-MAD choosing the steps (129 atoms): 3,685 s on 16 vCPUs (Intel Xeon).", "rev-vdW-DF2 relaxation of a slab in our DFT code (96 atoms): 107 s on 16 vCPUs (Intel Xeon).", "rev-vdW-DF2 single point on a slab in our DFT code, with a search for lower electronic states, 3 runs (96 to 129 atoms): 45 to 566 s each on 16 vCPUs (AMD EPYC, Intel Xeon).", "r²SCAN+rVV10 single point on a slab in our DFT code, with a search for lower electronic states, 2 runs (96 to 129 atoms): 418 to 422 s each on 16 vCPUs (AMD EPYC, Intel Xeon).", "optB88-vdW single point on a slab in our DFT code, with a search for lower electronic states, 2 runs (96 to 129 atoms): 58 to 93 s each on 16 vCPUs (AMD EPYC, Intel Xeon).", "RPBE single point on a slab in our DFT code, with a search for lower electronic states, 2 runs (96 to 129 atoms): 39 to 58 s each on 16 vCPUs (AMD EPYC).", "searches for saddles and their ends with a learned potential, and not DFT (129 atoms): 39 s on one shared H100.", "rev-vdW-DF2 force constants of an adsorbate by finite differences in our DFT code, 6 runs (129 atoms): 1,244 to 4,296 s each on 16 vCPUs (AMD EPYC, Intel Xeon)."]}